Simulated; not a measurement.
{"formula": "Co2MnNb4Se12", "space_group": "C2/m", "property": "orbital make-up of the electronic states", "method": {"name": "r²SCAN+rVV10, with Löwdin's projections of the states", "program": "our DFT code", "known_error": "In our tests on 61 crystals, our DFT code and VASP agreed within 0.05 eV on a centre and 1 point on a share nine times in ten, but another choice of orbitals often changes a share by 10 to 60% of itself, and typically moves a centre by 0.1 eV, or by 0.3 for an early metal's d and 0.7 for a metal's p."}, "notes": ["Our DFT code projects the states on free atoms' orbitals, made orthogonal by Löwdin's method, and our own script averages over energy, so counts and shares are approximate.", "A shell's centre is the mean energy of the middle 80% of its filled states, over all its element's atoms, and its marks are the means around their 10% and 90% points. Its count includes its share of the bonds, so a formally empty shell has one too.", "Energies are from the Fermi level, and states are counted down to −12 eV, or −17 for Nb 4d and Se 4p. A shell may have gaps between its marks, so its centre is a mean and needn't be a level. Weight in a distant band can pull a mark far out, and the centre too.", "Densities of states are of both spins, and are converged to about 5%, except beside narrow peaks and in dips. Those at the Fermi level are averaged over about 0.1 eV, so beside a steep edge they take in its tail.", "The rest of the states lies in shells that aren't named, such as most elements' outer s, or in no orbital, as between the atoms. Most metals' empty p shells aren't projected on, so their neighbours' counts and shares take in part of that weight.", "These states are calculated without spin–orbit coupling, which would split Se 4p.", "The remaining notes are on the crystal's structure and ground state.", "Without a U, r²SCAN+rVV10 can turn an insulating sulfide or selenide with moments into a metal, as r²SCAN did GaV₄S₈ in our tests, though most such metals had no gap in HSE06 either.", "r²SCAN+rVV10 can give a metal moments that are too large, or that the real one lacks, and can choose the wrong order."], "values": {"filled_shells": {"Co 3d": {"electrons_per_atom": 7.8, "centre_eV": -1.93, "lower_mark_eV": -4.1, "upper_mark_eV": -0.9}, "Mn 3d": {"electrons_per_atom": 5.4, "centre_eV": -3.22, "lower_mark_eV": -4.7, "upper_mark_eV": -1.6}, "Nb 4d": {"electrons_per_atom": 4.1, "centre_eV": null, "lower_mark_eV": null, "upper_mark_eV": -0.8}, "Se 4p": {"electrons_per_atom": 4.3, "centre_eV": -3.36, "lower_mark_eV": -5.4, "upper_mark_eV": -1.3}}, "states_at_the_fermi_level_per_eV_per_atom": 0.22, "mean_states_per_eV_per_atom_in_ranges_from_the_fermi_level": {"−1.5 to 0 eV": 0.66, "−0.3 to 0 eV": 0.21, "0 to 0.3 eV": 0.091, "0 to 1.5 eV": 0.45}, "shares_at_the_fermi_level_percent": {"Nb 4d": 51, "Se 4p": 17, "Mn 3d": 16, "Co 3d": 8, "the rest": 8}, "states_at_the_fermi_level_per_eV_per_atom_of_its_element": {"Co 3d": 0.17, "Mn 3d": 0.65, "Nb 4d": 0.52, "Se 4p": 0.06}}, "structure": {"cell": {"a": 13.126, "b": 3.402, "c": 19.168, "beta": 109.11}, "sites": [["Co", "4i", 0.2259, 0, 0.2806], ["Mn", "2a", 0, 0, 0], ["Nb", "4i", 0.2605, 0, 0.5943], ["Nb", "4i", 0.3818, 0, 0.8527], ["Se", "4i", 0.0409, 0, 0.8866], ["Se", "4i", 0.1266, 0, 0.4529], ["Se", "4i", 0.1897, 0, 0.0709], ["Se", "4i", 0.1899, 0, 0.7659], ["Se", "4i", 0.3742, 0, 0.3892], ["Se", "4i", 0.4038, 0, 0.721]], "relaxed_in": "r²SCAN+rVV10", "starting_structure": "a calculated one from the Open Quantum Materials Database"}, "ground_state": {"method": "r²SCAN+rVV10", "program": "our DFT code", "energy_above_hull_meV_per_atom": 28, "magnetic_order": "ferrimagnetic"}, "notes_on_the_results": {"notes": ["Part of Nb 4d lies far down, among the s bands, which pull its lower mark down to −8.6 eV, and can pull its centre too, which comes out at −3.14 eV, so neither is given as a value.", "Within 1.5 eV of the Fermi level the density of states, per eV and atom and averaged over about 0.1 eV, is highest (1.19) at −1.20 eV. Within 1.5 eV of the Fermi level it is lowest (0.054) at +0.20 eV."]}, "run_times": {"this_property": ["Our DFT code, r²SCAN+rVV10 single point with density of states (38 atoms, 108 k-points, 400-point k-mesh for the density of states, spin-polarised): 28 min on 16 vCPUs (AMD EPYC).", "Our DFT code, r²SCAN+rVV10 single point with density of states (38 atoms, 192 k-points, 400-point k-mesh for the density of states, spin-polarised): 31 min on 32 vCPUs (Intel Xeon).", "Together these used 24 vCPU-hours."]}}